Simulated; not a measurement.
{"formula": "Gd2Si2O7", "space_group": "Pnma", "property": "magnetic ground state among collinear orders", "method": {"name": "r²SCAN", "program": "dft", "known_error": "On compounds whose moments are Gd's in our tests, it told rightly whether a magnet has a net moment or is an antiferromagnet in 74 of 88, and gave a net moment to 14 of the 68 antiferromagnets."}, "notes": ["The moments are spins alone, and a site's is that within a sphere whose radius is about 0.4 of its atom's shortest bond.", "The gap in r²SCAN is typically 20 to 30% too narrow, by our tests."], "caution": "Some of these results are doubtful; see the notes after them.", "structure": {"cell": {"a": 13.864, "b": 8.291, "c": 5.066}, "sites": [["Gd", "8d", 0.1255, 0.0082, 0.1617], ["Si", "4c", 0.18, 0.25, 0.6233], ["Si", "4c", 0.461, 0.25, 0.1236], ["O", "4c", 0.0796, 0.25, 0.442], ["O", "4c", 0.1546, 0.25, 0.9328], ["O", "4c", 0.4011, 0.25, 0.8503], ["O", "8d", 0.0471, 0.584, 0.7891], ["O", "8d", 0.2317, 0.0883, 0.5162]], "relaxed_in": "r²SCAN", "starting_structure": "a measured one from the Crystallography Open Database"}, "values": {"magnetic_order": "antiferromagnetic", "kind_of_order_is_decided_in_this_method": false, "net_moment_μB_per_formula_unit": 0.0, "site_moments_μB": {"Gd": [6.85, -6.85]}, "list_of_orders": [{"order": "the ground state's order (spins opposed in all of the Gd–Gd pairs at 3.85 Å, all at 4.01 Å and 1/3 at 4.28 Å)", "energy_meV_per_magnetic_atom": -0.5}, {"order": "spins opposed in all of the Gd–Gd pairs at 3.85 Å, all at 4.01 Å and 2/3 at 4.28 Å", "energy_meV_per_magnetic_atom": -0.5}, {"order": "spins opposed in all of the Gd–Gd pairs at 3.85 Å, all at 4.01 Å and all at 4.28 Å", "energy_meV_per_magnetic_atom": -0.5}, {"order": "spins opposed in all of the Gd–Gd pairs at 3.85 Å, half at 4.01 Å and half at 4.28 Å", "energy_meV_per_magnetic_atom": -0.4}, {"order": "parallel spins", "energy_meV_per_magnetic_atom": 0}]}, "ground_state": {"method": "r²SCAN", "program": "dft", "energy_above_hull_meV_per_atom": 0}, "notes_on_the_results": {"notes": ["By their coarse meshes of k-points, the list's energies can be several meV off.", "The lowest orders that were compared lie within 1 meV per magnetic atom of each other, so in this method the crystal would order only below about 10 K, if at all, unless other pairs of spins couple more strongly.", "The crystal's relaxation began in space group Pna2_1 with 44 atoms in the primitive cell, and ended within 0.03 Å of the higher symmetry of space group Pnma.", "The magnetic order is undecided, since the lowest states are too close to rank with confidence. One of them has a net moment of 3.5 μB per formula unit, and the values are for another. Spins are opposed in all of the Gd–Gd pairs at 3.85 Å and in all at 4.01 Å. The spins form (110) layers 1.8 Å apart, two up and two down.", "This is the lowest state found from 33 collinear starts. The list's distances and energies, per Gd, are from rougher runs with fewer k-points, on the structure relaxed from parallel spins. With the two compared states relaxed and with the full k-points, this state lies 0.5 meV per Gd below parallel spins. In the rougher runs, an opposed order at −0.5 meV per Gd has a gap in r²SCAN that is 0.08 eV wider than parallel spins'. The list leaves out further states, from −0.4 up."]}}